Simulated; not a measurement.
{"formula": "BaMg2P2", "space_group": "P-3m1", "property": "spin–orbit splittings at the band edges", "method": {"name": "r²SCAN with spin–orbit coupling", "program": "dft", "known_error": "In our tests on 11 semiconductors with no atom heavier than tellurium, r²SCAN's split-off energies were typically 5% under the measured ones (in Carrier and Wei, arXiv:cond-mat/0403409), while its gaps are usually too narrow, and its spin splittings have had only one test against measurement (Sakano et al., arXiv:1205.3005)."}, "notes": ["The bands, and so the gap, were made self-consistent with spin–orbit coupling, with no atom moved.", "The crystal has an inversion, which with time reversal keeps every level twofold, so no band's spins are split.", "The remaining notes are on the crystal's structure and ground state.", "The gap in r²SCAN+rVV10 is typically 20 to 30% too narrow, by our tests."], "structure": {"cell": {"a": 4.355, "c": 7.578}, "sites": [["Ba", "1a", 0, 0, 0], ["Mg", "2d", "1/3", "2/3", 0.3771], ["P", "2d", "1/3", "2/3", 0.7231]], "relaxed_in": "r²SCAN+rVV10", "starting_structure": "a calculated one from the Materials Project"}, "values": {"r²SCAN_gap_without_the_coupling_eV": 1.48, "r²SCAN_gap_with_the_coupling_eV": 1.46, "valence_top_at": "Γ", "conduction_bottom_at": "M", "valence_split_off_energy_eV": 0.079, "valence_spin_splitting_meV": 0, "valence_spin_splitting_coefficient_α_eV_Å": 0, "conduction_spin_splitting_meV": 0, "conduction_spin_splitting_coefficient_α_eV_Å": 0}, "ground_state": {"method": "r²SCAN+rVV10", "program": "dft", "energy_above_hull_meV_per_atom": 0, "magnetic_order": "none"}, "notes_on_the_results": {"notes": ["Without the coupling, the valence edge at Γ has three levels within 40 meV. With it, the second pair of levels there lies 13 meV lower than the first, and the third 93 meV lower. That fits one threefold level which the crystal field has split, with a split-off energy of 79 meV, though the levels' orbitals weren't examined.", "Without the coupling, the conduction edge isn't a threefold level that lies clear of the other bands, so it gets no split-off energy."]}, "run_times": {"this_property": ["r²SCAN single point, 2 runs (5 atoms): 3 s (81 k-points) and 7 s (375 k-points) on 4 vCPUs (Intel Xeon).", "r²SCAN single point with band energies, 3 runs (5 atoms, 81 k-points): from 2 s (bands at 68 k-points) to 5 s (bands at 12 k-points) on 4 vCPUs (AMD EPYC), summing to 9 s.", "r²SCAN+SOC single point with band energies (5 atoms, 81 k-points, with a search for the band edges): 18 s on 16 vCPUs (AMD EPYC).", "Together these used 6.1 vCPU-minutes."]}}